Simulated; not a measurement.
{"formula": "Na2Mo2O7", "space_group": "P-1", "property": "effective masses", "method": {"name": "r²SCAN without spin–orbit coupling or phonons, as the bare bands' conductivity masses, averaged over each edge's carriers at 300 K", "program": "The DFT code and BoltzTraP2 26.3.1"}, "notes": ["A carrier's mass is the harmonic mean over directions.", "The distance to the next band is the least at one k-point, among the states within 0.1 eV of the edge.", "Values are capped at 50 mₑ. A heavier mass is only rough, and the interpolation's noise can make it far too light.", "Coordinates of k are in the reciprocal axes of the conventional cell.", "The remaining notes are on the crystal's structure and ground state.", "In a wide-gap oxide of Ti, V, Nb, Ta, Mo or W, the gap in r²SCAN is typically 0 to 15% below the measured edge of absorption, by our tests."], "caution": "Some of these results are doubtful; see the notes after them.", "structure": {"cell": {"a": 7.16, "b": 7.209, "c": 8.175, "alpha": 64.22, "beta": 81.17, "gamma": 78.42}, "sites": [["Na", "2i", 0.1153, 0.2164, 0.3599], ["Na", "2i", 0.3184, 0.4242, 0.6533], ["Mo", "2i", 0.1563, 0.7635, 0.2255], ["Mo", "2i", 0.3535, 0.8807, 0.7635], ["O", "2i", -0.006, 0.4176, 0.7314], ["O", "2i", 0.0476, 0.9322, 0.3247], ["O", "2i", 0.2559, 0.7179, 0.7053], ["O", "2i", 0.2178, 0.9076, -0.0251], ["O", "2i", 0.3621, 0.6258, 0.3335], ["O", "2i", 0.3471, 0.1297, 0.5873], ["O", "2i", 0.4129, 0.2222, 0.1828]], "relaxed_in": "r²SCAN", "starting_structure": "a guess, made by putting other elements into another crystal's structure, and relaxing or resizing it with learned potentials"}, "values": {"electron_mass_mₑ": 7.4, "electron_masses_by_direction_mₑ": {"at 14° from [111]": 6.0, "at 14° from [11−1]": 6.5, "at 23° from [1−11]": 12}, "electron_density_of_states_mass_mₑ": 8.0, "effective_density_of_conduction_states_at_300_K_per_cm3": 5.7e+20, "conduction_bottom_at": "Γ", "distance_to_the_next_conduction_band_eV": 0.01, "hole_mass_mₑ": 9.6, "hole_masses_by_direction_mₑ": {"at 2° from a": 3.6, "at 9° from [01−1]": 37, "at 12° from [011]": "over 50"}, "hole_density_of_states_mass_mₑ": 12, "effective_density_of_valence_states_at_300_K_per_cm3": 1.1e+21, "valence_top_at": "zone-boundary point k = (0.5, 0.5, 0.5)", "distance_to_the_next_valence_band_eV": 0.0}, "ground_state": {"method": "r²SCAN", "program": "dft", "energy_above_hull_meV_per_atom": 45, "magnetic_order": "none"}, "notes_on_the_results": {"notes": ["Holes, whose edge lies at the zone-boundary point k = (0.5, 0.5, 0.5): 3.60 mₑ at 2° from a, 37.0 at 9° from [01−1] and 120 at 12° from [011], with a harmonic mean of 9.57. Their density-of-states mass, with all bands and valleys, is 12.2 mₑ. At the edge's own wavevector, the next band lies 0.08 eV lower. Among the states within 0.1 eV of the edge, that vertical distance falls to zero.", "The remaining notes are on the crystal's structure and ground state.", "The crystal's relaxation moved far from the starting structure.", "The crystal lies 45 meV per atom above another structure of this formula, one from the Materials Project in space group Cmce."], "on_the_method": {"known_error": "We have no test on bands as narrow as its electrons' and holes', whose masses depend strongly on the functional, and whose real carriers often hop as small polarons."}}, "run_times": {"this_property": ["r²SCAN single point with band energies, 5 runs (22 atoms, 36 k-points): from 12 s (bands at 28 k-points) to 32 s (bands at 320 k-points) on 16 vCPUs (Intel Xeon), summing to 2.1 min.", "BoltzTraP2, band interpolation and Boltzmann transport (22 atoms, 11 bands, 369 irreducible k-points): 6 s on 4 vCPUs (AMD EPYC).", "Together these used 33 vCPU-minutes."]}}